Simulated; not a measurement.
{"formula": "Ca2AgBiS4", "space_group": "Fmm2", "property": "relaxed structure and formation energy", "method": {"name": "r²SCAN", "program": "dft", "known_error": "On compounds other than oxides and halides in our tests, it missed measured formation enthalpies by 0.06 eV per atom and volumes by 1.6% on average. Its competing phases and elements may have used one too. Put on one zero, their energies agreed within 0.13 meV per atom in nine of ten, but about one magnetic run in fifty ended in another state."}, "notes": ["A learned potential took the relaxation's first steps, and DFT finished it. No distortion of lower symmetry was looked for, except any that an order of spins or orbitals brings, so the crystal may be unstable against one.", "The values with spin–orbit coupling rest on a further run, with no atom moved. All the others leave it out. In our tests on four compounds of Pb, formation energies lay 0.12 eV per atom below measured enthalpies on average without the coupling, and 0.03 below with it.", "The hull is built from a list of measured and predicted phases of these elements, in the same method. Most of those were relaxed by a learned potential and then loosely by DFT, which in a few left the potential's cell as it was.", "In our tests the cohesive energies of 22 transition metals missed by 0.4 eV per atom on average, and a compound carries its elements' errors in proportion.", "Without spin–orbit coupling, which lowers free atoms of Tl, Pb, Bi and Po, the cohesive energy is too high.", "A label such as S1 counts that element's sites, in the structure's order.", "The formation energy is relative to fcc Ag, fcc Ca, rhombohedral Bi and orthorhombic S₈.", "Our list of phases has no other structure of this formula, so none was compared.", "Its two gaps alone don't show whether spin–orbit coupling has inverted the bands.", "r²SCAN puts Cu's and Ag's filled d levels too high, so such a compound's gap is typically 0.6 to 1.1 eV too narrow, and can close.", "With spin–orbit coupling a gap in r²SCAN is usually too narrow, unless the bands are inverted, so it needn't be nearer the real one than the gap without."], "values": {"formation_energy_eV_per_atom": -1.378, "energy_above_hull_meV_per_atom": 13, "cohesive_energy_eV_per_atom": 4.02, "band_gap_eV": 0.94, "gap_is_direct": true, "least_direct_gap_eV": 0.94, "density_g_per_cm3": 4.73, "volume_Å3_per_atom": 23.03, "magnetic_order": "none", "formation_energy_with_spin_orbit_eV_per_atom": -1.338, "band_gap_with_spin_orbit_eV": 0.26, "least_direct_gap_with_spin_orbit_eV": 0.28, "dimensions_of_bonding": 3, "is_polar": true, "nearest_neighbours_Å": {"Bi–S": 2.65, "Ag–S": 2.69, "Ca–S": 2.83}, "neighbours": {"Ag": "6 S (2 at 2.69, 2 at 2.92 and 2 at 3.01 Å) [AgS₆ octahedron, uneven bonds, angles 79 to 102°]", "Ca": "6 S (2 at 2.83, 2 at 2.84 and 2 at 2.87 Å) [CaS₆ octahedron]", "Bi": "6 S (2 at 2.65, 2 at 2.82 and 2 at 3.02 Å) [BiS₆ octahedron, uneven bonds]", "S1": "1 Bi at 2.82 Å, 4 Ca (2 at 2.83 and 2 at 2.84 Å) and 1 Ag at 2.92 Å", "S2": "2 Bi at 2.65 and 3.02 Å, 2 Ag at 2.69 and 3.01 Å and 2 Ca at 2.87 Å"}, "shortest_distances_of_other_pairs_Å": {"Ag–Bi": 3.89, "Ag–Ca": 3.91, "Ca–Bi": 3.97}, "lowest_mixture_of_other_formulas": [{"formula": "CaS", "space_group": "Fm-3m", "share_of_atoms": 0.5, "formation_energy_eV_per_atom": -2.461, "structure_is_from": "the Materials Project"}, {"formula": "AgBiS2", "space_group": "P3_121", "share_of_atoms": 0.5, "formation_energy_eV_per_atom": -0.32, "structure_is_from": "our own calculations"}], "energy_above_that_mixture_meV_per_atom": 13}, "structure": {"cell": {"a": 8.003, "b": 11.466, "c": 8.03}, "sites": [["Ag", "4a", 0, 0, 0], ["Ca", "8b", 0.25, 0.25, 0.2178], ["Bi", "4a", 0, 0, 0.4846], ["S", "8c", 0, 0.2459, 0.4687], ["S", "8d", 0.2394, 0, 0.7117]], "relaxed_in": "r²SCAN", "before_relaxation": {"source": "a calculated one from the Alexandria database", "space_group": "Fmm2", "cell": {"a": 8.025, "b": 11.544, "c": 8.046}, "sites": [["Ag", "4a", 0, 0, 0], ["Ca", "8b", 0.25, 0.25, 0.2157], ["Bi", "4a", 0, 0, 0.4803], ["S", "8c", 0, 0.245, 0.4666], ["S", "8d", 0.2412, 0, 0.7121]]}}, "notes_on_the_results": {"notes": ["Through its 6 S, Ag shares edges with 8 Ca and 4 Bi, and corners with 4 Ag (Ag–S–Ag 169°) and 2 Bi. Through its 6 S, Ca shares edges with 4 Ag, 4 Ca and 4 Bi, and corners with 6 Ca (Ca–S–Ca 176 to 178°). Through its 6 S, Bi shares edges with 4 Ag and 8 Ca, and corners with 2 Ag and 4 Bi (Bi–S–Bi 177°).", "No moments survive from a start with parallel spins.", "The band gap is direct, at the zone-boundary point k = (1, 0, 0). Here k is in the reciprocal axes of the conventional cell."]}, "run_times": {"relaxation_and_ground_state": ["The learned potential PET-MAD, first guess at the structure, which DFT may not use (8 atoms): 18 s on 4 vCPUs (AMD EPYC).", "r²SCAN single point, 3 runs (8 atoms): from 10 s (75 k-points) to 15 s (200 k-points) on 4 vCPUs (AMD EPYC), summing to 39 s.", "r²SCAN relaxation (8 atoms, 5×5×5 k-mesh, 7 steps): 25 s on 4 vCPUs (AMD EPYC).", "r²SCAN single point with band energies, 2 runs (8 atoms, 128 k-points): 14 s (bands at 20 k-points) and 23 s (bands at 111 k-points) on 4 vCPUs (AMD EPYC).", "r²SCAN+SOC single point with band energies, 2 runs (8 atoms, 75 k-points): 11 s (bands at 10 k-points) and 17 s (with a search for the band edges over many further k-points) on 16 vCPUs (AMD EPYC).", "Together these used 15 vCPU-minutes."]}}